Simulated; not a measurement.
{"formula": "GaS", "space_group": "P-6m2", "property": "Seebeck coefficient against doping and temperature", "of": {"carriers": "holes"}, "method": {"name": "Boltzmann equation at a constant relaxation time, on r²SCAN's bands with spin–orbit coupling and without rVV10", "program": "The DFT code and BoltzTraP2 26.3.1", "known_error": "In our only tests with gaps over 1 eV in r²SCAN, on three oxides and TiCoSb, whose gaps reach 2.2 eV, it fell short of all 14 measured coefficients, typically by a third. Our checks add no k-points between the lines that a note describes, so a value can occasionally be off by several times what they show, above all where many bands cross near an edge, as in a supercell."}, "notes": ["Each mass is that of one parabolic band with as many holes and the same conductivity or Seebeck coefficient.", "The values without an axis are for grains of all orientations side by side.", "While one sign of carrier conducts, the coefficient depends on how the relaxation time changes with energy, and not on its length. The second set of values has scattering in proportion to the density of states, which in doped crystals missed measurements by more, nearly always falling short, and sometimes had the wrong sign.", "The highest power factor is sought among the dopings of 10¹⁷ to 10²¹ per cm³ that give the coefficient the carriers' own sign, and leave the Fermi level within 0.5 eV of the gap.", "Doping only moves the Fermi level in the static crystal's bands, which is crude at 10²¹ per cm³. Phonon drag and polarons are left out, and whether the crystal can be so doped or so heated isn't calculated.", "The remaining notes are on the crystal's structure and ground state.", "The gap in r²SCAN+rVV10 is typically 20 to 30% too narrow, by our tests."], "values": {"net_doping_per_cm3": [1e+18, 1e+19, 1e+20, 1e+21], "seebeck_coefficient_microvolt_per_K": {"300 K": [496, 299, 121, 30], "600 K": [581, 383, 193, 57], "900 K": [630, 432, 238, 80]}, "seebeck_coefficient_with_scattering_by_density_of_states_microvolt_per_K": {"300 K": [458, 262, 90, null], "600 K": [540, 343, 156, 33], "900 K": [588, 391, 198, 47]}, "seebeck_coefficient_by_axis_microvolt_per_K": {"a": {"300 K": [517, 320, 140, 37], "600 K": [607, 409, 218, 72], "900 K": [660, 462, 268, 103]}, "c": {"300 K": [492, 296, 118, 27], "600 K": [575, 377, 187, 51], "900 K": [622, 425, 231, 71]}}, "conductivity_over_relaxation_time_1e18_per_ohm_m_s": {"300 K": [0.053, 0.52, 4.9, 37], "600 K": [0.048, 0.48, 4.6, 37], "900 K": [0.045, 0.45, 4.4, 37]}, "conductivity_over_relaxation_time_by_axis_1e18_per_ohm_m_s": {"a": {"300 K": [0.012, 0.12, 1.2, 15], "600 K": [0.013, 0.13, 1.3, 15], "900 K": [0.014, 0.14, 1.4, 15]}, "c": {"300 K": [0.13, 1.3, 12, 79], "600 K": [0.12, 1.2, 11, 81], "900 K": [0.11, 1.1, 10, 79]}}, "undoped_seebeck_coefficient_microvolt_per_K": {"900 K": null}, "undoped_seebeck_coefficient_with_scattering_by_density_of_states_microvolt_per_K": {"900 K": 538}, "undoped_seebeck_coefficient_by_axis_microvolt_per_K": {"a": {"900 K": -814}, "c": {"900 K": 836}}, "undoped_conductivity_over_relaxation_time_1e18_per_ohm_m_s": {"900 K": 8.4e-05}, "undoped_conductivity_over_relaxation_time_by_axis_1e18_per_ohm_m_s": {"a": {"900 K": 6.6e-05}, "c": {"900 K": 0.00012}}, "undoped_carriers_of_each_sign_per_cm3": {"900 K": 950000000000000.0}, "fermi_level_below_the_valence_band_top_eV": {"300 K": [-0.09, -0.03, 0.06, 0.33], "600 K": [-0.23, -0.11, 0.03, 0.33], "900 K": [-0.39, -0.21, -0.01, 0.31]}, "conductivity_mass_in_electron_masses": {"300 K": [0.54, 0.54, 0.57, 0.77], "600 K": [0.59, 0.59, 0.61, 0.75], "900 K": [0.63, 0.63, 0.65, 0.77]}, "seebeck_mass_in_electron_masses": {"300 K": [1.0, 1.0, 0.99, 0.99], "600 K": [0.98, 0.98, 0.97, 0.96], "900 K": [0.96, 0.96, 0.96, 0.92]}, "highest_power_factor_over_relaxation_time_1e10_W_per_m_K2_s": {"300 K": 7.4, "600 K": 18, "900 K": 30}, "doping_at_that_power_factor_per_cm3": {"300 K": 7e+19, "600 K": 2e+20, "900 K": 3e+20}, "seebeck_coefficient_at_that_power_factor_microvolt_per_K": {"300 K": 147, "600 K": 150, "900 K": 155}, "gap_of_these_bands_eV": 1.95}, "structure": {"cell": {"a": 3.58, "c": 15.522}, "sites": [["Ga", "2g", 0, 0, 0.0785], ["Ga", "2h", "1/3", "2/3", 0.4215], ["S", "2g", 0, 0, 0.3525], ["S", "2i", "2/3", "1/3", 0.1475]], "relaxed_in": "r²SCAN+rVV10", "starting_structure": "a calculated one from the Alexandria database"}, "ground_state": {"method": "r²SCAN+rVV10", "program": "dft", "energy_above_hull_meV_per_atom": 0, "magnetic_order": "none"}, "notes_on_the_results": {"notes": ["The bands have a gap of 1.95 eV, against a gap of 1.95 eV without spin–orbit coupling.", "The sums count the calculated bands' states within 1.2 eV of the band edges, with BoltzTraP2's limit on the Fermi function's argument (fd._FD_XMAX) set to 60. For the second set, our script finds the mean squared velocity at each energy in bins of 0.005 meV, on up to eight randomly shifted k-meshes.", "BoltzTraP2 interpolated the bands from 347 k-points that symmetry leaves distinct, and misses further points near the edges by about 1 meV. The crystal's lattice planes lie up to 15.5 Å apart, so each k-point near a band edge was put on a line of 12 across the zone, at right angles to those planes. As a check, the sums were repeated with lines of half as many, and with a Fourier series that is smoother from one line to the next, each time with other random shifts. That changes the given tables of Seebeck coefficients and conductivities by 5% or less, with a coefficient's size taken as at least 86 μV/K and at most 500. Any that it changes by over 5%, or doesn't give, is null, as is an axis's coefficient wherever its conductivity is. So is any mass or power factor that rests on one, or itself changes by over 10%, or whose best doping isn't settled.", "The undoped values hang on the gap, and the coefficient above all on the assumption that electrons and holes have the same relaxation time. At 900 K they hold only for a perfect crystal, since a real one's defects can outnumber so few carriers. At 300 and 600 K so few carriers cross the gap that they aren't given."]}, "run_times": {"this_property": ["r²SCAN single point, 2 runs (8 atoms): 7 s (98 k-points) and 10 s (363 k-points) on 4 vCPUs (AMD EPYC).", "r²SCAN single point with band energies, 2 runs (8 atoms, 98 k-points): 8 s (bands at 12 k-points) and 11 s (bands at 53 k-points) on 4 vCPUs (AMD EPYC).", "r²SCAN+SOC single point with band energies, 3 runs (8 atoms, 98 k-points): from 11 s (bands at 32 k-points) to 21 s (bands at 88 k-points) on 16 vCPUs (AMD EPYC), summing to 48 s.", "r²SCAN+SOC single point with band energies (8 atoms, 98 k-points, bands at 196 k-points): 2.7 min on 4 vCPUs (Intel Xeon).", "BoltzTraP2, band interpolation and Boltzmann transport, 3 runs (8 atoms, 12 bands): from 27 s (347 irreducible k-points) to 30 s (284 irreducible k-points) on 4 vCPUs (AMD EPYC), summing to 84 s.", "Together these used 32 vCPU-minutes."]}}